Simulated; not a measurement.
{"formula": "Mn2As3", "space_group": "R-3c", "property": "electric field gradients and quadrupole couplings", "method": {"name": "r²SCAN", "program": "dft", "known_error": "In our tests on 74 crystals, none a known magnet or with a U, 83 quadrupole couplings lay typically 10% from the measured ones, but small ones can be far off, and in four salts with nearly degenerate d orbitals Fe's Mössbauer splittings were mostly 1.6 to 3 times too large."}, "notes": ["The gradients are for atoms at rest. Vzz is the tensor's principal value of largest size. A coupling is the size of eQVzz/h, for the isotope's tabulated quadrupole moment Q (Stone, IAEA, INDC(NDS)-0833, 2021).", "The gradients are those of the magnetic state, whose order, uneven filling of the orbitals or slight distortion can give a site a gradient or an asymmetry that the structure's symmetry forbids. Where it makes a site's atoms differ, the largest is given. An NQR line leaves out the hyperfine field of that order, which would split it.", "The remaining notes are on the crystal's structure and ground state.", "r²SCAN can give a metal moments that are too large, or that the real one lacks, and can choose the wrong order."], "caution": "Some of these results are doubtful; see the notes after them.", "values": {"sites": {"Mn": {"Vzz_1e21_V_per_m2": -0.35, "asymmetry": 0.0, "isotope": "55Mn", "quadrupole_coupling_size_MHz": 2.77, "highest_NQR_line_MHz": 0.832}, "As": {"Vzz_1e21_V_per_m2": 13.8, "asymmetry": 0.37, "Vzz_axis": "at 86° to its shortest bond (to Mn)", "isotope": "75As", "quadrupole_coupling_size_MHz": 104, "highest_NQR_line_MHz": 53.2}}}, "structure": {"cell": {"a": 6.253, "c": 15.628}, "sites": [["Mn", "12c", 0, 0, 0.1637], ["As", "18e", 0.3382, 0, 0.25]], "relaxed_in": "r²SCAN", "starting_structure": "a calculated one from the Alexandria database"}, "ground_state": {"method": "r²SCAN", "program": "dft", "energy_above_hull_meV_per_atom": 145, "magnetic_order": "antiferromagnetic"}, "notes_on_the_results": {"notes": ["By Löwdin's projections, As's p orbital along the axis of Vzz holds 1.12 electrons, and the two across it 1.27 each on average. These counts move charge from anions to cations, so they compare only between sites with like neighbours, and to about 0.03 electron. In our tests an imbalance of under 0.2 electron followed the gradient poorly.", "At Mn, a coarser mesh of k-points may change the gradient by up to a quarter, or by 0.04 × 10²¹ V/m² where it is small.", "The remaining notes are on the crystal's structure and ground state.", "Another structure of this formula, one built by analogy with a form of Tc₂As₃, in space group C2/m, lies 79 meV per atom below the crystal.", "Against the structure on which the magnetic orders were first compared, the lowest one's relaxation strains the crystal by up to 2.4% and shifts atoms by up to 0.05 Å."]}, "run_times": {"this_property": ["r²SCAN single point with electric field gradients, 2 runs (10 atoms, spin-polarised): 47 s (10×10×10 k-mesh) and 2.2 min (13×13×13 k-mesh) on 16 vCPUs (Intel Xeon).", "r²SCAN single point (10 atoms, 8×8×8 k-mesh, spin-polarised): 35 s on 16 vCPUs (Intel Xeon).", "Together these used 57 vCPU-minutes."]}}